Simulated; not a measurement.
{"formula": "Ba2PdO4", "space_group": "I4/mmm", "property": "plasma frequency and Fermi velocity", "method": {"name": "r²SCAN", "program": "The DFT code and BoltzTraP2 26.3.1", "known_error": "In our tests on 28 metals, its plasma frequencies missed the measured ones by 13% in the median and were mostly too high, most of all in the magnets Fe and FeSn, at 1.7 and 2.6 times the measured."}, "notes": ["BoltzTraP2 interpolated the bands from 525 irreducible k-points. The sums over the Fermi surface are at 300 K, without spin–orbit coupling. The plasma frequency is Drude's, unscreened. All electrons are taken to have one mean free path λ, which isn't calculated. Correlations that make electrons heavier are left out.", "These are the figures of the magnetic order that is given, and can change much with that order.", "The remaining notes are on the crystal's structure and ground state.", "Without a U, r²SCAN can turn an insulating oxide or halide with moments into a metal.", "r²SCAN can give a metal moments that are too large, or that the real one lacks, and can choose the wrong order."], "caution": "The crystal's structure or ground state is in some doubt; see the notes after the results.", "structure": {"cell": {"a": 4.07, "c": 13.164}, "sites": [["Ba", "4e", 0, 0, 0.3573], ["Pd", "2a", 0, 0, 0], ["O", "4c", 0, 0.5, 0], ["O", "4e", 0, 0, 0.1544]], "relaxed_in": "r²SCAN", "starting_structure": "a calculated one from the Alexandria database"}, "values": {"plasma_frequency_eV": 3.08, "rms_fermi_velocity_1e5_m_per_s": 3.23, "resistivity_times_mean_free_path_1e-16_ohm_m2": 22.2, "lowest_plasma_frequency_eV": 0.5, "highest_plasma_frequency_eV": 3.75, "resistivity_times_mean_free_path_along_best_axis_1e-16_ohm_m2": 15.3, "resistivity_times_mean_free_path_along_worst_axis_1e-16_ohm_m2": 252, "spin_polarisation_of_current_percent": 18}, "ground_state": {"method": "r²SCAN", "program": "dft", "energy_above_hull_meV_per_atom": 46, "magnetic_order": "ferromagnetic", "kind_of_order_is_decided_in_this_method": false}, "notes_on_the_results": {"notes": ["The plasma frequency is 3.75 eV in the ab plane and 0.50 along c, with a root mean square of 3.08.", "The resistivity times λ is 15.3 × 10⁻¹⁶ Ω m² in the ab plane and 252 along c, with a harmonic mean of 22.2.", "The mean plasma frequency is 2.37 eV for the majority spin and 1.97 eV for the minority spin, which add in squares. In these sums the two spins have 0.26 and 0.28 states per eV and atom, with root-mean-square velocities of 3.59 and 2.87 × 10⁵ m/s. With one relaxation time, the current's spin polarisation is 18%, in favour of the majority spin.", "The remaining notes are on the crystal's structure and ground state.", "The magnetic order is undecided, since the lowest states are too close to rank with confidence."]}, "run_times": {"this_property": ["r²SCAN single point with band energies, 5 runs (7 atoms, 784 k-points, spin-polarised): from 15 s (bands at 87 k-points) to 25 s (bands at 320 k-points) on 16 vCPUs (AMD EPYC), summing to 90 s.", "BoltzTraP2, band interpolation and Boltzmann transport, 3 runs (7 atoms, 8 bands): from 7 s (87 irreducible k-points) to 10 s (525 irreducible k-points) on 4 vCPUs (AMD EPYC), summing to 25 s.", "Together these used 26 vCPU-minutes."]}}